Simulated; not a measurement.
{"formula": "Cd2UOsO8", "space_group": "Cmmm", "property": "effective masses", "method": {"name": "r²SCAN without spin–orbit coupling or phonons, as the bare bands' conductivity masses, averaged over each edge's carriers at 300 K", "program": "The DFT code and BoltzTraP2 26.3.1", "known_error": "We have no test on f bands, whose masses depend strongly on the functional."}, "notes": ["A carrier's mass is the harmonic mean over directions.", "The distance to the next band is the least at one k-point, among the states within 0.1 eV of the edge.", "In reality an actinide's 5f bands are much changed by spin–orbit coupling and by correlation, which are left out, so the figures for any edge that is made of them are only a rough guide.", "Coordinates of k are in the reciprocal axes of the conventional cell.", "The remaining notes are on the crystal's structure and ground state.", "Where empty 5f levels set the gap, that in r²SCAN can be far narrower than a hybrid functional's, and we haven't tested it against measurement."], "caution": "Some of these results are doubtful; see the notes after them.", "structure": {"cell": {"a": 6.977, "b": 7.096, "c": 6.494}, "sites": [["Cd", "4k", 0, 0, 0.2582], ["U", "2b", 0.5, 0, 0], ["Os", "2c", 0.5, 0, 0.5], ["O", "4g", 0.2196, 0, 0], ["O", "4h", 0.2448, 0, 0.5], ["O", "8n", 0, 0.3141, 0.2669]], "relaxed_in": "r²SCAN", "starting_structure": "a calculated one from the Alexandria database"}, "values": {"electron_mass_mₑ": 2.8, "electron_masses_by_direction_mₑ": {"along a": 2.0, "along b": 3.2, "along c": 3.9}, "electron_density_of_states_mass_mₑ": 4.4, "effective_density_of_conduction_states_at_300_K_per_cm3": 2.3e+20, "conduction_bottom_at": "near k = (0.71, 0.01, 0.5)", "distance_to_the_next_conduction_band_eV": 0.15, "hole_mass_mₑ": 2.2, "hole_masses_by_direction_mₑ": {"along c": 1.7, "along b": 2.4, "along a": 2.7}, "hole_density_of_states_mass_mₑ": 3.2, "effective_density_of_valence_states_at_300_K_per_cm3": 1.5e+20, "valence_top_at": "near k = (0.33, 0.02, 0.5)", "distance_to_the_next_valence_band_eV": 1.72}, "ground_state": {"method": "r²SCAN", "program": "dft", "energy_above_hull_meV_per_atom": 45, "magnetic_order": "none"}, "notes_on_the_results": {"notes": ["The gap of these bands, 0.34 eV, is well under HSE06's with spin–orbit coupling, 1.44, so their edges may be other states than the real ones, or have other shapes."]}, "run_times": {"this_property": ["r²SCAN single point with band energies, 2 runs (12 atoms, 150 k-points): 17 s (bands at 2 k-points) and 27 s (bands at 75 k-points) on 4 vCPUs (Intel Xeon).", "r²SCAN single point with band energies, 4 runs (12 atoms, 150 k-points): from 7 s (bands at 103 k-points) to 25 s (bands at 274 k-points) on 16 vCPUs (Intel Xeon), summing to 66 s.", "BoltzTraP2, band interpolation and Boltzmann transport (12 atoms, 4 bands, 412 irreducible k-points): 4 s on 4 vCPUs (AMD EPYC).", "Together these used 21 vCPU-minutes."]}}